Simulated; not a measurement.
{"formula": "Na2Rh2GeO6", "space_group": "C2/m", "property": "electric field gradients and quadrupole couplings", "method": {"name": "r²SCAN", "program": "dft", "known_error": "In our tests on 74 crystals, 83 quadrupole couplings of various elements lay typically 10% from the measured ones, and within 25% four times in five, though small ones can be far off."}, "notes": ["The gradients are for atoms at rest. Vzz is the tensor's principal value of largest size. A coupling is the size of eQVzz/h, for the isotope's tabulated quadrupole moment Q (Stone, IAEA, INDC(NDS)-0833, 2021). A site's number counts its element's sites in the structure's order.", "The remaining notes are on the crystal's structure and ground state.", "In our tests on compounds of Rh, Ir, Pd, Pt or Au with oxygen or a halogen, the gap in r²SCAN was typically 30 to 50% narrower than HSE06's, which may itself be too wide."], "values": {"sites": {"Na": {"Vzz_1e21_V_per_m2": -0.74, "asymmetry": 0.73, "Vzz_axis": "at 45° to its shortest bond (to O)", "isotope": "23Na", "quadrupole_coupling_size_MHz": 1.87, "highest_NQR_line_MHz": 1.01}, "Rh": {"Vzz_1e21_V_per_m2": -1.35, "asymmetry": 0.8}, "Ge": {"Vzz_1e21_V_per_m2": 5.35, "asymmetry": 0.63, "isotope": "73Ge", "quadrupole_coupling_size_MHz": 25.4, "highest_NQR_line_MHz": 4.08}, "O1": {"Vzz_1e21_V_per_m2": -4.6, "asymmetry": 0.76, "isotope": "17O", "quadrupole_coupling_size_MHz": 2.85, "highest_NQR_line_MHz": 0.783}, "O2": {"Vzz_1e21_V_per_m2": -4.95, "asymmetry": 0.35, "isotope": "17O", "quadrupole_coupling_size_MHz": 3.06, "highest_NQR_line_MHz": 0.898}}}, "structure": {"cell": {"a": 5.217, "b": 9.026, "c": 5.642, "beta": 109.04}, "sites": [["Na", "4g", 0, 0.1729, 0], ["Rh", "4h", 0, 0.334, 0.5], ["Ge", "2c", 0, 0, 0.5], ["O", "4i", 0.2435, 0, 0.3096], ["O", "8j", 0.225, 0.1609, 0.6901]], "relaxed_in": "r²SCAN", "starting_structure": "a calculated one from the Alexandria database"}, "ground_state": {"method": "r²SCAN", "program": "dft", "energy_above_hull_meV_per_atom": 0, "magnetic_order": "none"}, "run_times": {"this_property": ["r²SCAN single point with electric field gradients (11 atoms, 288 k-points): 29 s on 4 vCPUs (Intel Xeon)."]}}